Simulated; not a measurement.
{"formula": "CaAg2Ge2", "space_group": "I4/mmm", "property": "shifts of the vibrations at Γ with pressure", "method": {"name": "harmonic modes at Γ, from force constants by perturbation theory in r²SCAN, in cells with 2% less and more volume, with the shape and atoms relaxed", "program": "The DFT code, with our own scripts for the modes and their slopes", "known_error": "In our only test on a metal, Sb, the slope was nearly twice the measured one, while in 14 insulators without moments, half of 62 measured slopes, all under 10 cm⁻¹ per GPa, were met within 0.4."}, "notes": ["A Grüneisen parameter is −d ln ν/d ln V, and a slope is that times the frequency over the bulk modulus, both at zero pressure and 0 K.", "In our tests, two codes' Grüneisen parameters differed by up to 0.15 for lines above 170 cm⁻¹, and mostly by up to 0.4 for those from 90 to 150, and none under 90 was compared. For a line near 90 cm⁻¹ that pressure softens fast, they were −5.9 and −4.4.", "In our tests on 20 non-magnetic metals in r²SCAN, 1.5 times the k-points along each axis changed the highest line's Grüneisen parameter by 3% or less in 18, and by 10 and 14% in the other two.", "The k-points can move a metal's low modes far: in our tests a denser mesh raised one by half in one metal, and made a large imaginary one real in another."], "caution": "Some of these results are doubtful; see the notes after them.", "structure": {"cell": {"a": 4.323, "c": 10.895}, "sites": [["Ca", "2a", 0, 0, 0], ["Ag", "4d", 0, 0.5, 0.25], ["Ge", "4e", 0, 0, 0.3901]], "relaxed_in": "r²SCAN", "starting_structure": "a measured one from the Crystallography Open Database"}, "values": {"highest_mode_slope_cm-1_per_GPa": 6.3, "highest_mode_gruneisen_parameter": 1.75, "least_gruneisen_parameter_of_modes_from_50_cm-1": 1.75, "modes": [{"frequency_cm-1": 66, "symmetry": "Eg", "allowed_in": "Raman", "gruneisen_parameter": 2.5, "slope_cm-1_per_GPa": 2.3, "kinetic_energy_and_motion": "Ag 62%, Ge 38%"}, {"frequency_cm-1": 85, "symmetry": "B1g", "allowed_in": "Raman", "gruneisen_parameter": 2.1, "slope_cm-1_per_GPa": 2.4, "kinetic_energy_and_motion": "Ag 100%"}, {"frequency_cm-1": 127, "symmetry": "Eu", "allowed_in": "infrared", "gruneisen_parameter": 2.2, "slope_cm-1_per_GPa": 3.8, "kinetic_energy_and_motion": "Ca 48%, Ag 37%"}, {"frequency_cm-1": 136, "symmetry": "A2u", "allowed_in": "infrared", "gruneisen_parameter": 2.2, "slope_cm-1_per_GPa": 4.1, "kinetic_energy_and_motion": "Ca 86%"}, {"frequency_cm-1": 156, "symmetry": "A2u", "allowed_in": "infrared", "gruneisen_parameter": 2.1, "slope_cm-1_per_GPa": 4.4, "kinetic_energy_and_motion": "Ge 51%, Ag 45%"}, {"frequency_cm-1": 167, "symmetry": "Eu", "allowed_in": "infrared", "gruneisen_parameter": 2.1, "slope_cm-1_per_GPa": 4.9, "kinetic_energy_and_motion": "Ge 49%, Ca 42%"}, {"frequency_cm-1": 171, "symmetry": "Eg", "allowed_in": "Raman", "gruneisen_parameter": 1.76, "slope_cm-1_per_GPa": 4.1, "kinetic_energy_and_motion": "Ge 62%, Ag 38%"}, {"frequency_cm-1": 262, "symmetry": "A1g", "allowed_in": "Raman", "gruneisen_parameter": 1.75, "slope_cm-1_per_GPa": 6.3, "kinetic_energy_and_motion": "Ge 100%; stretches Ge–Ge"}], "bulk_modulus_GPa": 73, "percent_change_of_axes_for_1_percent_of_volume": {"a": 0.39, "c": 0.21}}, "ground_state": {"method": "r²SCAN", "program": "dft", "energy_above_hull_meV_per_atom": 14, "magnetic_order": "none"}, "notes_on_the_results": {"notes": ["If it's really a metal, free electrons largely hide the infrared lines.", "A separate calculation of its harmonic spectrum, by frozen waves, found no imaginary mode at its own wavevectors."]}, "run_times": {"this_property": ["r²SCAN relaxation in a fixed cell, 5 runs (5 atoms, 864 k-points): from 11 s (1 step) to 15 s (3 steps) on 4 vCPUs (AMD EPYC), summing to 64 s.", "r²SCAN DFPT Γ-point phonons with their ground state, 3 runs (5 atoms, 864 k-points): 68 s to 2.0 min each on 16 vCPUs (AMD EPYC), summing to 5.2 min.", "Together these used 88 vCPU-minutes."]}}